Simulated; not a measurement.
{"material": "amorphous Al₆₃P₃₀Si₇ oxide", "nominal_atomic_percent": {"Al": 22.22, "O": 64.73, "P": 10.58, "Si": 2.47}, "how_its_cells_were_made": "The learned potential PET-MAD-S 1.6 cooled 6 melts of about 100 atoms (starting temperature 3600 to 4100 K) at 79 to 90 K/ps, with its pressure corrected to DFT's, to 45% of their starting temperature, and then to 300 K in a few ps. VASP, in r²SCAN+rVV10 without spin, then relaxed each glass's atoms and volume at 0 K. Springs kept the hot anions from pairing. So fast a quench leaves more disorder than a real glass has, and the composition may really crystallise or unmix.", "cell": "Number 1 of 6. One cell's values scatter about the glass's.", "atoms_in_the_cell": {"Al": 23, "O": 66, "P": 11, "Si": 2}, "structure": {"method": "A learned potential's quench, last relaxed in r²SCAN+rVV10 by our DFT code.", "cubic_cell_side_angstrom": 10.78, "positions_angstrom": {"Al": [[7.8, 0.22, 7.5], [4.85, 1.36, 2.79], [9.89, 4.32, 9.35], [9.91, 9.2, 8.71], [0.05, 0.06, 0.51], [9.15, 10.2, 5.49], [8.46, 4.78, 4.21], [6.99, 7.47, 1.91], [5.43, 0.21, 5.67], [9.41, 2.58, 5.81], [0.03, 5.57, 6.28], [1.36, 3.18, 4.66], [5.28, 5.68, 10.75], [1.02, 6.5, 8.96], [4.3, 4.06, 8.1], [3.42, 4.17, 2.77], [0.72, 8.53, 4.8], [5.44, 6.76, 6.73], [10.46, 0.79, 3.58], [3.14, 5.64, 5.54], [3.98, 7.92, 1.29], [2.78, 0.05, 9.49], [2.03, 1.65, 1.62]], "O": [[6.62, 7.84, 6.0], [5.97, 3.6, 8.28], [6.66, 10.47, 10.24], [8.32, 4.29, 8.59], [2.56, 6.87, 8.22], [4.64, 9.44, 0.68], [2.44, 0.57, 7.82], [8.39, 6.45, 4.82], [3.99, 7.09, 10.26], [6.06, 4.31, 0.73], [5.69, 0.81, 1.36], [10.36, 2.07, 7.35], [2.35, 2.99, 0.34], [1.55, 4.75, 5.61], [0.02, 9.13, 1.03], [2.01, 1.97, 5.75], [10.74, 10.18, 4.73], [8.42, 8.9, 4.68], [7.47, 9.08, 1.34], [1.52, 5.19, 10.16], [6.62, 7.7, 3.56], [6.83, 5.58, 7.03], [3.26, 5.11, 1.25], [9.1, 9.71, 7.24], [10.57, 0.16, 9.2], [3.68, 5.2, 4.03], [3.06, 2.93, 7.8], [3.02, 9.12, 9.19], [0.64, 7.95, 3.15], [2.18, 7.91, 1.11], [7.32, 2.49, 2.28], [9.7, 4.97, 2.77], [4.3, 1.4, 6.26], [8.42, 6.64, 1.39], [2.38, 9.05, 4.93], [3.25, 0.87, 2.55], [8.48, 0.99, 6.02], [8.98, 0.17, 0.55], [10.34, 2.62, 9.72], [9.63, 4.82, 0.23], [4.0, 7.31, 5.49], [6.43, 5.81, 9.41], [4.75, 9.65, 4.81], [6.09, 1.08, 4.15], [6.27, 10.55, 7.06], [0.33, 7.23, 5.88], [3.92, 4.53, 9.8], [8.71, 0.6, 3.54], [0.19, 7.97, 9.11], [0.0, 5.32, 8.11], [10.63, 2.26, 4.52], [1.76, 0.46, 0.08], [8.54, 9.02, 9.81], [9.64, 4.4, 5.67], [0.12, 6.6, 1.2], [3.84, 8.12, 3.08], [4.24, 5.31, 6.88], [4.89, 3.15, 2.7], [8.42, 1.28, 8.75], [0.38, 1.0, 2.02], [2.0, 3.15, 3.01], [8.02, 2.99, 4.66], [4.4, 0.64, 9.96], [6.98, 4.91, 3.19], [4.86, 7.81, 8.04], [5.49, 6.91, 1.26]], "P": [[7.51, 7.69, 4.79], [9.93, 1.54, 8.72], [3.62, 7.76, 8.9], [7.99, 9.87, 0.16], [9.6, 5.71, 1.45], [2.94, 1.68, 6.9], [0.78, 7.98, 1.65], [6.92, 4.82, 8.34], [2.68, 4.42, 10.77], [5.27, 10.73, 0.21], [3.75, 8.55, 4.52]], "Si": [[6.38, 3.82, 2.19], [7.58, 1.74, 3.69]]}}, "density": {"method": "The volume that VASP's r²SCAN+rVV10 gave after the learned potential's quench.", "known_error": "It was 4% from the measured density (root mean square) in 45 oxide glasses and dense films.", "g_per_cm3": 2.75}, "thermal_conductivity": {"method": "Calculated by the harmonic theory of Allen and Feldman, in r²SCAN+rVV10 without spin, by our plane-wave PAW DFT code. That relaxed the cell's atoms again at its volume, to 0.003 eV/Å, and found its force constants by perturbation theory, at 500 eV and Γ. They were interpolated to 4×4×4 wavevectors, with the long-ranged forces of the Born charges. A mode's diffusivity sums its couplings to the others by the heat flux, and we gave that sum's delta function a Gaussian's standard deviation of 1.5 meV, which is four spacings of the lower half of the modes. The modes have Bose–Einstein statistics, and the structure is frozen at every temperature. Anharmonicity, the long free paths of sound waves, any electrons' heat and a film's interfaces are left out.", "known_error": "It usually reads low, and it failed its check on films. For about 55 bulk oxide glasses at room temperature, it gave a median 0.8 of the measured value, and 0.65 to 1.1 for eight in ten. About a quarter of those were measured as diffusivities, which we multiplied by our own heat capacities. For 19 oxide and nitride films the median was 0.8 too, but that range was 0.5 to 1.6, and it predicted the changes between one laboratory's films no better than assuming none. In–Zn and In–Ga–Zn oxides read 0.45 to 0.75, and no oxide of Hf or Zr could be checked. Other temperatures are nearly unchecked, and the cold values can be much lower still, as Si₃N₄'s was at 100 K.", "at_300_k_w_per_m_k": 0.933, "along_x_y_and_z_at_300_k_w_per_m_k": [0.977, 0.919, 0.902], "by_temperature_w_per_m_k": {"100 K": 0.426, "150 K": 0.618, "200 K": 0.758, "250 K": 0.858, "300 K": 0.933, "400 K": 1.03, "500 K": 1.09, "600 K": 1.13}}, "dielectric_response": {"method": "Perturbation theory in r²SCAN+rVV10 by our DFT code, on a shifted 2×2×2 mesh, with the ions' part from the harmonic modes at Γ. One soft mode can dominate that part in a cell.", "known_error": "These weren't themselves checked against measurements. In 356 oxide cells both constants were a median 2% above those of a method in VASP, whose static constant erred by about 25% against measured oxides. That one was 1.6 to 1.8 times too high for five of nine films with much La or Zr, and only 0.4 to 0.6 of the four highest measured constants, those of Nb₂O₅, SrTa₂O₆, LaLuO₃ and a bismuth borate.", "electronic_dielectric_constant": 2.48, "static_dielectric_constant": 5.75, "mean_born_charges_e": {"Al": 2.81, "O": -1.66, "P": 3.55, "Si": 3.09}}, "run_times": ["r²SCAN+rVV10 relaxation, perturbation theory with a field and Allen–Feldman sums in our DFT code (102 atoms): 338 s on 16 vCPUs (AMD EPYC)."]}